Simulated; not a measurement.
{"formula": "Mg2Ir", "space_group": "I4/mcm", "property": "relaxed structure and formation energy", "method": {"name": "r²SCAN", "program": "dft", "known_error": "On alloys and other crystals with few anions or none in our tests, it missed measured formation enthalpies by 0.05 eV per atom and volumes by 1.5% on average. Its competing phases and elements may have used any of our builds. Put on one zero, their energies agreed within 0.13 meV per atom in nine of ten, but about one magnetic run in fifty ended in another state."}, "notes": ["A learned potential took the relaxation's first steps, and DFT finished it. No distortion of lower symmetry was looked for, except any that an order of spins or orbitals brings, so the crystal may be unstable against one.", "The values with spin–orbit coupling rest on a further run, with no atom moved. All the others leave it out.", "The hull is built from a list of measured and predicted phases of these elements, in the same method. Most of those were relaxed by a learned potential and then loosely by DFT, which in a few left the potential's cell as it was.", "In our tests the cohesive energies of 22 transition metals missed by 0.4 eV per atom on average, and a compound carries its elements' errors in proportion.", "The states at the Fermi level are averaged over about 0.1 eV.", "The formation energy is relative to hcp Mg and fcc Ir."], "values": {"formation_energy_eV_per_atom": -0.336, "energy_above_hull_meV_per_atom": 32, "cohesive_energy_eV_per_atom": 3.85, "band_gap_eV": 0.0, "states_at_fermi_level_per_eV_per_atom": 0.43, "unenhanced_sommerfeld_coefficient_mJ_per_K2_per_mol_of_atoms": 1.0, "density_g_per_cm3": 7.15, "volume_Å3_per_atom": 18.65, "magnetic_order": "none", "formation_energy_with_spin_orbit_eV_per_atom": -0.327, "band_gap_with_spin_orbit_eV": 0.0, "states_at_fermi_level_with_spin_orbit_per_eV_per_atom": 0.54, "dimensions_of_bonding": 3, "is_polar": false, "nearest_neighbours_Å": {"Mg–Ir": 2.68}, "neighbours": {"Mg": "4 Ir at 2.68 Å and 7 Mg (2 at 3.04, 4 at 3.19 and 1 at 3.44 Å)", "Ir": "8 Mg at 2.68 Å and 2 Ir at 2.88 Å"}, "lowest_mixture_of_other_formulas": [{"formula": "Mg3Ir", "space_group": "P6_3cm", "share_of_atoms": 0.667, "formation_energy_eV_per_atom": -0.35, "structure_is_from": "the Materials Project"}, {"formula": "MgIr", "space_group": "Cmce", "share_of_atoms": 0.333, "formation_energy_eV_per_atom": -0.401, "structure_is_from": "the Materials Project"}], "energy_above_that_mixture_meV_per_atom": 32}, "structure": {"cell": {"a": 6.231, "c": 5.765}, "sites": [["Mg", "8h", 0.1954, 0.6954, 0], ["Ir", "4a", 0, 0, 0.25]], "relaxed_in": "r²SCAN", "before_relaxation": {"source": "a calculated one from the Alexandria database", "space_group": "I4/mcm", "cell": {"a": 6.258, "c": 5.826}, "sites": [["Mg", "8h", 0.1923, 0.6923, 0], ["Ir", "4a", 0, 0, 0.25]]}}, "notes_on_the_results": {"notes": ["Another structure of this formula, one built by analogy with a form of Mg₂Rh, in space group I4/mmm, lies 15 meV per atom below the crystal. That structure has a formation energy of −0.351 eV per atom and 16.5 Å³ per atom, and is listed with 3 atoms in its primitive cell. On its own mesh of k-points, that structure's gap is zero in r²SCAN.", "No lower state came from starting with parallel or opposed spins."]}, "run_times": {"relaxation_and_ground_state": ["The learned potential PET-MAD, first guess at the structure, which DFT may not use (6 atoms): 13 s on 4 vCPUs (AMD EPYC).", "r²SCAN single point, 12 runs: from 6 s (6 atoms, 5×5×5 k-mesh, spin-polarised) to 22 s (12 atoms, 144 k-points, spin-polarised, light settings) on 4 vCPUs (Intel Xeon), summing to 2.6 min.", "r²SCAN single point (12 atoms, 180 k-points, spin-polarised, light settings): 19 s on 16 vCPUs (Intel Xeon).", "r²SCAN relaxation (6 atoms, 7×7×7 k-mesh, 5 steps): 9 s on 4 vCPUs (Intel Xeon).", "r²SCAN single point with band energies (6 atoms, 8×8×8 k-mesh, bands at 197 k-points): 14 s on 4 vCPUs (Intel Xeon).", "r²SCAN single point with density of states (6 atoms, 192 k-points, 1,536-point k-mesh for the density of states): 16 s on 4 vCPUs (Intel Xeon).", "r²SCAN+SOC single point with density of states (6 atoms, 192 k-points, 1,536-point k-mesh for the density of states): 15 s on 16 vCPUs (AMD EPYC).", "Together these used 23 vCPU-minutes."]}}